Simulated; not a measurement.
{"material": "SrHfO₃/SrHf₀.₂₅Sn₀.₇₅O₃ on PrScO₃(001)", "family": "junctions of perovskite oxides", "design": {"substrate": "PrScO3", "face": "001", "first": "SrHfO3", "second": "SrHf0.25Sn0.75O3"}, "junction": "SrHfO₃/SrHf₀.₂₅Sn₀.₇₅O₃ on PrScO₃(001)", "structure": "perovskite", "substrate": "PrScO₃", "face": "(001)", "method": {"program": "dft", "version": "0.2.0 for most permittivities and relaxations of superlattices", "settings": "PAW at 520 eV. Each layer is relaxed in r²SCAN as a strained bulk crystal. Its band edges are those of a dielectric-dependent hybrid, which is PBE0 with its share of exact exchange set once to the inverse of the layer's electronic permittivity in r²SCAN. r²SCAN adds the shifts from a finer k-mesh and from spin–orbit coupling. The potentials at the atoms of an r²SCAN superlattice line up the two layers, whose middles are held while the interfaces relax, and the barriers are the mean of its two interfaces'."}, "check_against_measurements": {"summary": "The barrier for holes was compared with five measured junctions (Schafranek et al., 2011; Treske et al., 2015; Baniecki et al., 2017; Kim et al., 2019; Hoffmann et al., 2026), which are too few for a verdict. Two of the five are photoemission values that their authors think 0.3 and 0.4 eV too small, and two more junctions were left out since laboratories disagree. Its mean error was 0.58 eV in a value, more than the measured values' mean size of 0.34 eV, and 0.43 eV in a change between two junctions, which beats predicting no change (0.73 eV) only through one of the five. Two barriers calculated as 1.1 eV were measured as 0.16 and 0.30 eV, and one calculated as −0.54 eV as 0.15 eV. HSE06, which hadn't been chosen beforehand, did better on the same five, with 0.37 eV in a value and 0.16 eV in a change. The barrier for electrons did worse than predicting no change, with a mean error of 1.2 eV on six junctions, whose values were derived from valence offsets and gaps, or from tunnelling fits that their authors call underestimates (Kim et al., 2017 and 2019; Cho et al., 2021). Alloys and the gaps are unchecked.", "properties": {"barrier for holes": {"bar": "missed, with too few cases, an error in a change of 0.43 eV, against a bar of 0.35 and 0.73 for predicting no change, and an error in a value of 0.58 eV, against a bar of 0.17", "least_change_taken_as_resolved": "0.75 eV"}}, "failed": {"barrier for electrons": "an error in a change of 0.83 eV, against a bar of 0.13 and 0.27 for predicting no change"}}, "warnings": "An alloy is one small ordered cell, the interfaces are undoped, and the atoms don't vibrate. Whether a layer could be grown, or would relax its strain, separate or take another structure, is untested. Each bulk layer keeps a centre of inversion, so a ferroelectric is calculated unpolarised. The superlattice's free planes can polarise. In five junctions with a titanate, barring their moves in the plane changed the r²SCAN line-up by up to 0.05 eV. Relaxed in the DFT code's r²SCAN, eleven alloys' lattice constants lay from 0.1% below to 0.8% above the interpolated ones, so an alloy's strains can be out by that much. Two B cations in equal amounts are in rock-salt order, whose gap may be far from a random alloy's. The layers share an AO plane at one interface and a BO₂ plane at the other, and the barriers are the mean of the two. Those planes leave no charge even where the cations' valences differ, so any electron gas is left out.", "definitions": "The barrier for electrons is the second layer's conduction edge less the first's, and that for holes is the first's valence edge less the second's. Of the four methods, the last is the result, and the only one that the check against measurements speaks of. The substrate only sets the lattice in the plane. Strain is positive under tension, against a lattice that in an alloy is interpolated linearly between calculated ones.", "barriers_from_the_first_layer_into_the_second_eV": {"r²SCAN": {"electrons": -1.083, "holes": 0.006}, "HSE06": {"electrons": -1.234, "holes": 0.035}, "dielectric-dependent hybrid": {"electrons": -1.226, "holes": 0.107}, "that hybrid with spin–orbit coupling": {"electrons": -1.163, "holes": 0.151}}, "calculated_alignment": "staggered (type II)", "layers": [{"material": "SrHfO₃", "is_an_ordered_model_of_an_alloy": false, "strains_along_the_cell_vectors_in_the_plane_percent": [-1.25, -1.25], "principal_strains_in_the_plane_percent": [-1.25, -1.25], "strain_along_the_growth_percent": 0.79, "mean_bonds_A": {"Hf–O": 2.073}, "mean_B_O_B_angles_degrees": {"in the plane": 156.0, "across the plane": 159.4}, "electronic_permittivity_r2scan": 4.09, "share_of_exact_exchange": 0.245, "orbitals_of_the_edges_r2scan": {"valence": {"O 2p": 0.978, "Hf 5p": 0.009, "Hf 4f": 0.01}, "conduction": {"O 2p": 0.024, "Hf 5d": 0.975}}, "gap_eV": {"r²SCAN": 4.689, "HSE06": 5.773, "dielectric-dependent hybrid": 6.473, "that hybrid with spin–orbit coupling": 6.371}, "structure_before_relaxing_A": {"symbols": ["O", "O", "O", "O", "O", "O", "O", "O", "O", "O", "O", "O", "Hf", "Hf", "Hf", "Hf", "Sr", "Sr", "Sr", "Sr"], "cell": [[5.708, 0.0, 0.0], [0.0, 5.708, 0.0], [0.0, 0.0, 8.235708]], "positions": [[1.2843, 1.5697, -0.205897], [4.1383, 1.2843, 0.205897], [1.5697, 4.4237, -0.205897], [4.4237, 4.1383, 0.205897], [0.285395, 0.0, 2.058927], [2.568605, 2.854, 2.058927], [1.2843, 1.5697, 4.323751], [4.1383, 1.2843, 3.911958], [1.5697, 4.4237, 4.323751], [4.4237, 4.1383, 3.911958], [-0.285395, 0.0, 6.176781], [3.139395, 2.854, 6.176781], [0.0, 0.0, 0.0], [2.854, 2.854, 0.0], [0.0, 0.0, 4.117854], [2.854, 2.854, 4.117854], [2.854, 0.0, 2.058927], [0.0, 2.854, 2.058927], [2.854, 0.0, 6.176781], [0.0, 2.854, 6.176781]]}, "structure_after_relaxing_A": {"symbols": ["O", "O", "O", "O", "O", "O", "O", "O", "O", "O", "O", "O", "Hf", "Hf", "Hf", "Hf", "Sr", "Sr", "Sr", "Sr"], "cell": [[5.708, 0.0, 0.0], [0.0, 5.708, 0.0], [0.0, 0.0, 8.238701]], "positions": [[1.195882, 1.658432, 7.960805], [4.049882, 1.195568, 0.277896], [1.658118, 4.512432, 7.960805], [4.512118, 4.049568, 0.277896], [0.364803, 0.0804, 2.059675], [2.489197, 2.9344, 2.059675], [1.195882, 1.658432, 4.397246], [4.049882, 1.195568, 3.841455], [1.658118, 4.512432, 4.397246], [4.512118, 4.049568, 3.841455], [5.343197, -0.0804, 6.179026], [3.218803, 2.7736, 6.179026], [0.0, 0.0, -0.0], [2.854, 2.854, -0.0], [0.0, 0.0, 4.119351], [2.854, 2.854, 4.119351], [2.878496, -0.150688, 2.059675], [-0.024496, 2.703312, 2.059675], [2.829504, 0.150688, 6.179026], [0.024496, 3.004688, 6.179026]]}}, {"material": "SrHf₀.₂₅Sn₀.₇₅O₃", "is_an_ordered_model_of_an_alloy": true, "strains_along_the_cell_vectors_in_the_plane_percent": [-0.51, -0.51], "principal_strains_in_the_plane_percent": [-0.51, -0.51], "strain_along_the_growth_percent": 0.31, "mean_bonds_A": {"Hf–O": 2.067, "Sn–O": 2.057}, "mean_B_O_B_angles_degrees": {"in the plane": 158.3, "across the plane": 159.2}, "electronic_permittivity_r2scan": 3.94, "share_of_exact_exchange": 0.254, "orbitals_of_the_edges_r2scan": {"valence": {"O 2p": 0.992, "Sr 4p": 0.005}, "conduction": {"O 2s": 0.241, "O 2p": 0.19, "Hf 6s": 0.029, "Sn 5s": 0.408, "Sr 4s": 0.009, "Sr 5s": 0.116}}, "gap_eV": {"r²SCAN": 3.612, "HSE06": 4.574, "dielectric-dependent hybrid": 5.353, "that hybrid with spin–orbit coupling": 5.359}, "structure_before_relaxing_A": {"symbols": ["O", "O", "O", "O", "O", "O", "O", "O", "O", "O", "O", "O", "Hf", "Sn", "Sn", "Sn", "Sr", "Sr", "Sr", "Sr"], "cell": [[5.708, 0.0, 0.0], [0.0, 5.708, 0.0], [0.0, 0.0, 8.138709]], "positions": [[1.2843, 1.5697, -0.203451], [4.1383, 1.2843, 0.203451], [1.5697, 4.4237, -0.203451], [4.4237, 4.1383, 0.203451], [0.285423, 0.0, 2.034677], [2.568577, 2.854, 2.034677], [1.2843, 1.5697, 4.272806], [4.1383, 1.2843, 3.865903], [1.5697, 4.4237, 4.272806], [4.4237, 4.1383, 3.865903], [-0.285423, 0.0, 6.104032], [3.139423, 2.854, 6.104032], [0.0, 0.0, 0.0], [2.854, 2.854, 0.0], [0.0, 0.0, 4.069355], [2.854, 2.854, 4.069355], [2.854, 0.0, 2.034677], [0.0, 2.854, 2.034677], [2.854, 0.0, 6.104032], [0.0, 2.854, 6.104032]]}, "structure_after_relaxing_A": {"symbols": ["O", "O", "O", "O", "O", "O", "O", "O", "O", "O", "O", "O", "Hf", "Sn", "Sn", "Sn", "Sr", "Sr", "Sr", "Sr"], "cell": [[5.708, 0.0, 0.0], [0.0, 5.708, 0.0], [-0.002779, 0.021017, 8.138768]], "positions": [[1.23952, 1.645403, 7.875385], [4.08072, 1.240383, 0.265054], [1.624501, 4.488634, 7.873715], [4.465701, 4.083614, 0.263383], [0.350215, 0.067383, 2.046386], [2.472038, 2.93762, 2.042578], [1.23409, 1.629402, 4.353086], [4.085739, 1.246486, 3.778615], [1.619482, 4.482531, 4.360153], [4.471131, 4.099616, 3.785682], [5.355006, -0.046365, 6.092383], [3.233183, 2.791398, 6.096191], [0.0, -0.0, -0.0], [2.854, 2.854, 0.0], [-0.00139, 0.010509, 4.069384], [2.85261, 2.864509, 4.069384], [2.876291, -0.142725, 2.044096], [-0.035875, 2.71873, 2.046926], [2.82893, 0.163742, 6.094673], [0.033096, 3.010287, 6.091843]]}}], "superlattice": {"thicknesses_A": {"SrHf₀.₂₅Sn₀.₇₅O₃": 22.4, "SrHfO₃": 26.8}, "atoms_held": [1, 3, 6, 8, 11, 14, 17, 20, 23, 26, 29, 31, 34, 36, 39, 42, 45, 48, 51, 53, 56, 59, 63, 66, 70, 73, 76, 79, 82, 85, 89, 92, 95, 98, 102, 105, 108, 111, 115, 118], "structure_before_relaxing_A": {"symbols": ["O", "O", "O", "O", "O", "O", "O", "O", "O", "O", "O", "O", "O", "O", "O", "O", "O", "O", "O", "O", "O", "O", "O", "O", "O", "O", "O", "O", "O", "O", "O", "O", "O", "Hf", "Hf", "Hf", "Sn", "Sn", "Sn", "Sn", "Sn", "Sn", "Sn", "Sn", "Sr", "Sr", "Sr", "Sr", "Sr", "Sr", "Sr", "Sr", "Sr", "Sr", "Sr", "O", "O", "O", "O", "O", "O", "O", "O", "O", "O", "O", "O", "O", "O", "O", "O", "O", "O", "O", "O", "O", "O", "O", "O", "O", "O", "O", "O", "O", "O", "O", "O", "O", "O", "O", "O", "O", "O", "O", "Hf", "Hf", "Hf", "Hf", "Hf", "Hf", "Hf", "Hf", "Hf", "Hf", "Hf", "Hf", "Hf", "Sr", "Sr", "Sr", "Sr", "Sr", "Sr", "Sr", "Sr", "Sr", "Sr", "Sr", "Sr", "Sr"], "cell": [[5.708, 0.0, 0.0], [0.0, 5.708, 0.0], [-0.007642, 0.057797, 49.15739]], "positions": [[1.234657, 1.682183, 48.894007], [1.23952, 1.645403, 7.875385], [1.236741, 1.66642, 16.014153], [4.077941, 1.2614, 8.403822], [4.075162, 1.282417, 16.54259], [1.619638, 4.525414, 48.892337], [1.624501, 4.488634, 7.873715], [1.621722, 4.509651, 16.012483], [4.462922, 4.104631, 8.402151], [4.460143, 4.125648, 16.540919], [0.350215, 0.067383, 2.046386], [0.347436, 0.0884, 10.185154], [0.344657, 0.109417, 18.323922], [2.472038, 2.93762, 2.042578], [2.469259, 2.958637, 10.181346], [2.46648, 2.979654, 18.320114], [1.23409, 1.629402, 4.353086], [1.231311, 1.650419, 12.491854], [1.228532, 1.671436, 20.630622], [4.085739, 1.246486, 3.778615], [4.08296, 1.267503, 11.917383], [4.080181, 1.28852, 20.056151], [1.619482, 4.482531, 4.360153], [1.616703, 4.503548, 12.498921], [1.613924, 4.524565, 20.637689], [4.471131, 4.099616, 3.785682], [4.468352, 4.120633, 11.92445], [4.465573, 4.14165, 20.063218], [5.355006, 5.661635, 6.092383], [5.352227, 5.682652, 14.231151], [3.233183, 2.791398, 6.096191], [3.230404, 2.812415, 14.234959], [3.227625, 2.833432, 22.373727], [0.0, -0.0, -0.0], [5.705221, 0.021017, 8.138768], [5.702442, 0.042034, 16.277536], [2.851221, 2.875017, 8.138768], [2.848442, 2.896034, 16.277536], [5.70661, 0.010509, 4.069384], [5.703831, 0.031526, 12.208152], [5.701052, 0.052543, 20.34692], [2.85261, 2.864509, 4.069384], [2.849831, 2.885526, 12.208152], [2.847052, 2.906543, 20.34692], [2.876291, 5.565275, 2.044096], [2.873512, 5.586292, 10.182864], [2.870733, 5.607309, 18.321632], [5.672125, 2.71873, 2.046926], [5.669346, 2.739747, 10.185694], [5.666567, 2.760764, 18.324462], [2.82893, 0.163742, 6.094673], [2.826151, 0.184759, 14.233441], [0.033096, 3.010287, 6.091843], [0.030317, 3.031304, 14.230611], [0.027538, 3.052321, 22.369379], [1.18824, 1.716229, 24.163391], [1.18824, 1.716229, 32.402092], [1.18824, 1.716229, 40.640793], [4.04224, 1.253365, 24.719183], [4.04224, 1.253365, 32.957884], [4.04224, 1.253365, 41.196585], [4.049882, 1.195568, 0.277896], [1.650476, 4.570229, 24.163391], [1.650476, 4.570229, 32.402092], [1.650476, 4.570229, 40.640793], [4.504476, 4.107365, 24.719183], [4.504476, 4.107365, 32.957884], [4.504476, 4.107365, 41.196585], [4.512118, 4.049568, 0.277896], [0.357161, 0.138197, 26.500962], [0.357161, 0.138197, 34.739663], [0.357161, 0.138197, 42.978364], [2.481555, 2.992197, 26.500962], [2.481555, 2.992197, 34.739663], [2.481555, 2.992197, 42.978364], [1.18824, 1.716229, 28.838533], [1.18824, 1.716229, 37.077234], [1.18824, 1.716229, 45.315935], [4.04224, 1.253365, 28.282742], [4.04224, 1.253365, 36.521443], [4.04224, 1.253365, 44.760144], [1.650476, 4.570229, 28.838533], [1.650476, 4.570229, 37.077234], [1.650476, 4.570229, 45.315935], [4.504476, 4.107365, 28.282742], [4.504476, 4.107365, 36.521443], [4.504476, 4.107365, 44.760144], [5.335555, 5.685397, 22.381612], [5.335555, 5.685397, 30.620313], [5.335555, 5.685397, 38.859014], [5.335555, 5.685397, 47.097715], [3.211161, 2.831397, 30.620313], [3.211161, 2.831397, 38.859014], [3.211161, 2.831397, 47.097715], [5.700358, 0.057797, 24.441287], [5.700358, 0.057797, 32.679988], [5.700358, 0.057797, 40.918689], [2.846358, 2.911797, 24.441287], [2.846358, 2.911797, 32.679988], [2.846358, 2.911797, 40.918689], [2.854, 2.854, -0.0], [5.700358, 0.057797, 28.560638], [5.700358, 0.057797, 36.799339], [5.700358, 0.057797, 45.03804], [2.846358, 2.911797, 28.560638], [2.846358, 2.911797, 36.799339], [2.846358, 2.911797, 45.03804], [2.870854, 5.615109, 26.500962], [2.870854, 5.615109, 34.739663], [2.870854, 5.615109, 42.978364], [5.675862, 2.761109, 26.500962], [5.675862, 2.761109, 34.739663], [5.675862, 2.761109, 42.978364], [2.821862, 0.208485, 22.381612], [2.821862, 0.208485, 30.620313], [2.821862, 0.208485, 38.859014], [2.821862, 0.208485, 47.097715], [0.016854, 3.062485, 30.620313], [0.016854, 3.062485, 38.859014], [0.016854, 3.062485, 47.097715]]}, "structure_after_relaxing_A": {"symbols": ["O", "O", "O", "O", "O", "O", "O", "O", "O", "O", "O", "O", "O", "O", "O", "O", "O", "O", "O", "O", "O", "O", "O", "O", "O", "O", "O", "O", "O", "O", "O", "O", "O", "Hf", "Hf", "Hf", "Sn", "Sn", "Sn", "Sn", "Sn", "Sn", "Sn", "Sn", "Sr", "Sr", "Sr", "Sr", "Sr", "Sr", "Sr", "Sr", "Sr", "Sr", "Sr", "O", "O", "O", "O", "O", "O", "O", "O", "O", "O", "O", "O", "O", "O", "O", "O", "O", "O", "O", "O", "O", "O", "O", "O", "O", "O", "O", "O", "O", "O", "O", "O", "O", "O", "O", "O", "O", "O", "O", "Hf", "Hf", "Hf", "Hf", "Hf", "Hf", "Hf", "Hf", "Hf", "Hf", "Hf", "Hf", "Hf", "Sr", "Sr", "Sr", "Sr", "Sr", "Sr", "Sr", "Sr", "Sr", "Sr", "Sr", "Sr", "Sr"], "cell": [[5.708, 0.0, 0.0], [0.0, 5.708, 0.0], [-0.007642, 0.057797, 49.15739]], "positions": [[1.187534, 1.712335, 48.873327], [1.23952, 1.645403, 7.875385], [1.235083, 1.66675, 16.015663], [4.077941, 1.2614, 8.403822], [4.073004, 1.279528, 16.54314], [1.650545, 4.566927, 48.872174], [1.624501, 4.488634, 7.873715], [1.622958, 4.509863, 16.015132], [4.462922, 4.104631, 8.402151], [4.461392, 4.122678, 16.542301], [0.356616, 0.072675, 2.044312], [0.347436, 0.0884, 10.185154], [0.342753, 0.109221, 18.327797], [2.495395, 2.930747, 2.045961], [2.469259, 2.958637, 10.181346], [2.466794, 2.976315, 18.322879], [1.235396, 1.628253, 4.358006], [1.231311, 1.650419, 12.491854], [1.22642, 1.668568, 20.639362], [4.088964, 1.248746, 3.781749], [4.08296, 1.267503, 11.917383], [4.078449, 1.28381, 20.060656], [1.618982, 4.482806, 4.36416], [1.616703, 4.503548, 12.498921], [1.611664, 4.520912, 20.640788], [4.470869, 4.101402, 3.783397], [4.468352, 4.120633, 11.92445], [4.465352, 4.138741, 20.06641], [5.354667, 5.659904, 6.092805], [5.352227, 5.682652, 14.231151], [3.2345, 2.792189, 6.097763], [3.230404, 2.812415, 14.234959], [3.202312, 2.836329, 22.379997], [-0.004947, -0.001037, -0.013853], [5.705221, 0.021017, 8.138768], [5.702194, 0.041042, 16.280064], [2.851221, 2.875017, 8.138768], [2.84822, 2.894666, 16.27873], [5.708534, 0.009968, 4.068506], [5.703831, 0.031526, 12.208152], [5.698886, 0.050537, 20.354993], [2.852288, 2.865199, 4.073417], [2.849831, 2.885526, 12.208152], [2.846901, 2.903073, 20.350062], [2.880151, 5.565202, 2.056567], [2.873512, 5.586292, 10.182864], [2.869879, 5.604508, 18.32413], [5.678388, 2.710603, 2.055629], [5.669346, 2.739747, 10.185694], [5.665879, 2.758586, 18.327618], [2.829848, 0.164065, 6.097145], [2.826151, 0.184759, 14.233441], [0.033611, 3.010848, 6.093771], [0.030317, 3.031304, 14.230611], [0.020303, 3.058333, 22.371439], [1.180096, 1.729331, 24.179619], [1.18824, 1.716229, 32.402092], [1.188285, 1.715708, 40.638049], [4.040078, 1.255278, 24.711148], [4.04224, 1.253365, 32.957884], [4.042809, 1.253987, 41.195735], [4.041722, 1.184122, 0.251695], [1.659453, 4.583348, 24.178468], [1.650476, 4.570229, 32.402092], [1.649842, 4.569758, 40.6379], [4.507974, 4.109105, 24.709437], [4.504476, 4.107365, 32.957884], [4.503232, 4.108049, 41.195793], [4.519932, 4.037252, 0.249957], [0.351094, 0.139529, 26.49856], [0.357161, 0.138197, 34.739663], [0.358838, 0.137952, 42.974427], [2.488596, 2.994208, 26.497708], [2.481555, 2.992197, 34.739663], [2.478591, 2.992146, 42.974361], [1.18801, 1.718562, 28.834486], [1.18824, 1.716229, 37.077234], [1.188344, 1.714349, 45.310709], [4.041036, 1.253955, 28.283133], [4.04224, 1.253365, 36.521443], [4.043127, 1.254549, 44.753453], [1.651057, 4.57248, 28.834927], [1.650476, 4.570229, 37.077234], [1.648392, 4.568393, 45.310778], [4.506075, 4.107909, 28.283225], [4.504476, 4.107365, 36.521443], [4.501793, 4.10838, 44.753971], [5.344846, 5.693819, 22.381857], [5.336557, 5.68651, 30.619578], [5.335555, 5.685397, 38.859014], [5.336877, 5.684703, 47.089856], [3.210332, 2.832408, 30.619452], [3.211161, 2.831397, 38.859014], [3.207807, 2.829705, 47.090363], [5.703129, 0.061508, 24.442116], [5.700358, 0.057797, 32.679988], [5.700358, 0.05752, 40.916816], [2.844463, 2.915123, 24.440875], [2.846358, 2.911797, 32.679988], [2.845709, 2.911525, 40.916966], [2.854806, 2.853666, -0.01245], [5.699508, 0.059783, 28.559799], [5.700358, 0.057797, 36.799339], [5.700291, 0.057178, 45.031529], [2.847583, 2.913844, 28.559572], [2.846358, 2.911797, 36.799339], [2.844636, 2.911199, 45.03219], [2.869933, 5.618944, 26.495983], [2.870854, 5.615109, 34.739663], [2.871022, 5.613757, 42.974859], [5.677227, 2.76488, 26.495781], [5.675862, 2.761109, 34.739663], [5.674527, 2.759805, 42.975109], [2.818816, 0.203756, 22.37032], [2.821654, 0.209468, 30.619282], [2.821862, 0.208485, 38.859014], [2.820027, 0.209181, 47.092634], [0.017311, 3.063472, 30.619156], [0.016854, 3.062485, 38.859014], [0.015043, 3.062409, 47.092886]]}}, "run_times": ["r²SCAN relaxation of a strained layer in the DFT code, 4 runs (20 atoms): 49 to 158 s each on 16 vCPUs (Intel Xeon).", "r²SCAN bands and permittivity of a strained layer in the DFT code, 2 runs (20 atoms): 75 to 88 s each on 16 vCPUs (AMD EPYC).", "r²SCAN, HSE06, dielectric-dependent hybrid and spin–orbit levels of a strained layer in the DFT code, 2 runs (20 atoms): 172 to 193 s each on 16 vCPUs (AMD EPYC, Intel Xeon).", "r²SCAN relaxation of the superlattice (120 atoms): 484 s on 16 vCPUs (Intel Xeon)."]}